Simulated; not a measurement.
{"formula": "Mn2Mo3O8", "space_group": "P6_3mc", "property": "relaxed structure and ground state", "method": {"name": "r²SCAN", "program": "VASP 6.6.1", "in_general": "The crystal is relaxed with density functional theory in VASP, a plane-wave PAW code, using r²SCAN, a meta-GGA functional, with spin. DFT starts from a learned potential's guess (PET-MAD or PET-OMat) where that lies near the starting structure, and from the starting structure too where the guess goes far. A few collinear magnetic orders are tried wherever a moment survives, and the relaxation keeps the starting symmetry unless such an order lowers it. All this is at 0 K, for perfectly ordered crystals, without zero-point energy, spin–orbit coupling, a Hubbard U or long-range dispersion forces. VASP gives the energies, forces and stresses, and our own optimiser moves the atoms and the cell, with the stress corrected for the finite cutoff."}, "values": {"volume_Å3_per_atom": 11.4, "density_g_per_cm3": 5.89, "formation_energy_eV_per_atom": -2.116, "cohesive_energy_eV_per_atom": 5.63, "band_gap_eV": 1.11, "least_direct_gap_eV": 1.17, "magnetic_order": "ferrimagnetic", "net_spin_moment_μB_per_formula_unit": 0.0, "largest_atomic_spin_moment_μB": 4.07}, "structure": {"cell": {"a": 5.783, "c": 10.233}, "sites": [["Mn", "2b", "1/3", "2/3", 0], ["Mn", "2b", "1/3", "2/3", 0.437], ["Mo", "6c", 0.1453, 0.8547, 0.7019], ["O", "2a", 0, 0, 0.0633], ["O", "2b", "1/3", "2/3", 0.8035], ["O", "6c", 0.1644, 0.8356, 0.3175], ["O", "6c", 0.4882, 0.5118, 0.5911]], "relaxed_in": "r²SCAN", "starting_structure": "a measured one from the Crystallography Open Database", "before_relaxation": {"space_group": "P6_3mc", "cell": {"a": 5.8, "c": 10.242}, "sites": [["Mn", "2b", "1/3", "2/3", 0], ["Mn", "2b", "1/3", "2/3", 0.4382], ["Mo", "6c", 0.1459, 0.8541, 0.702], ["O", "2a", 0, 0, 0.0642], ["O", "2b", "1/3", "2/3", 0.8036], ["O", "6c", 0.1646, 0.8354, 0.3166], ["O", "6c", 0.4874, 0.5126, 0.5918]]}}, "measured": ["Measured at an unlisted temperature: a = 5.800 Å and c = 10.242 Å (Abe et al., Journal of Solid State Chemistry, 2009; COD 1563739). The relaxed volume is 0.7% smaller. In the measured cell, the relaxed fractional coordinates put every atom within 0.02 Å of its measured place."], "notes_on_the_results": {"notes": ["Relaxed Mn₂Mo₃O₈: space group P6_3mc, 26 atoms in the primitive cell, 11.40 Å³ per atom, 5.89 g/cm³", "Neighbours: Mn1 has 4 O (1 at 2.01 and 3 at 2.02 Å) [MnO₄ tetrahedron, angles 100 to 118°]. Mn2 has 6 O (3 at 2.09 and 3 at 2.21 Å) [MnO₆ octahedron, angles 75 to 98°]. Mo has 6 O at 1.96 to 2.15 Å and 2 Mo at 2.52 Å [MoO₆ octahedron, angles 78 to 101°]. O1 has 3 Mo at 2.03 Å. O2 has 1 Mn at 2.01 Å and 3 Mo at 2.15 Å. O3 has 2 Mo at 1.96 Å and 1 Mn at 2.09 Å. O4 has 2 Mn at 2.02 and 2.21 Å and 2 Mo at 2.08 Å. The shortest Mn–Mo distance is 3.30 Å and Mn–Mn 3.40 Å.", "DFT ends in this structure both from the starting structure and from a learned potential's guess.", "Formation energy: −2.116 eV per atom, from antiferromagnetic δ-Mn (space group Im-3m, lower in r²SCAN than its usual form), bcc Mo (space group Im-3m) and O₂ molecules.", "Magnetism: ferrimagnetic, with no net moment. Spins are opposed in all of the Mn1–Mn2 pairs at 3.40 Å and in all at 4.47 Å. The moments within atomic spheres, whose radii are about 0.4 of each atom's shortest bond and so grow with it, are Mn1 3.94, Mn2 −4.07, O2 0.03 μB.", "This is the lowest state found from 30 collinear starts. On one structure close to the final one, rougher runs with fewer k-points give the states these energies in meV per Mn, by the share of Mn1–Mn2 pairs that are opposed: this order (all at 3.40 Å and all at 4.47 Å), −21; all at 3.40 Å and none at 4.47 Å, −19.6; 2/3 at 3.40 Å and all at 4.47 Å, −16.3; none at 3.40 Å and all at 4.47 Å, −5.8; parallel, 0. With each relaxed and with the full k-points, this state lies 19.4 meV per Mn below parallel spins.", "Band gap (r²SCAN): 1.11 eV, from the top of the valence bands at M in the spin of the negative moments to the bottom of the conduction bands at a point near k = (0.44, 0, 0) in the other. At their nearest, the two edges' k-points lie 0.08 Å⁻¹ apart. The least direct gap within one spin is 1.17 eV, at M. Here k is in the reciprocal axes of the conventional cell."]}, "run_times": {"this_calculation": ["VASP, r²SCAN single point, 25 runs (26 atoms, spin-polarised, light settings): from 8.6 min (18 k-points) to 21 min (48 k-points) on 4 vCPUs, summing to 5.9 h.", "VASP, r²SCAN single point, 27 runs (spin-polarised): from 5.0 min (26 atoms, 75 k-points, light settings) to 65 min (52 atoms, 54 k-points, light settings) on 16 vCPUs, summing to 9.7 h.", "The learned potential PET-OMat, finite-difference Hessian to precondition DFT's relaxation, 12 runs: from 9 s to 16 s (both of those: 26 atoms) on 4 vCPUs, summing to 2.6 min.", "VASP, r²SCAN relaxation, 9 runs (26 atoms, spin-polarised): from 12 min (60 k-points, 1 step) to 77 min (32 k-points, 7 steps) on 16 vCPUs, summing to 3.8 h.", "VASP, r²SCAN relaxation, 2 runs (52 atoms, 16 k-points, spin-polarised): 63 min (3 steps) and 8.1 h (24 steps) on 32 vCPUs (AMD EPYC).", "VASP, r²SCAN relaxation, unconverged (26 atoms, 48 k-points, spin-polarised, 26 steps): 4.3 h on 32 vCPUs (AMD EPYC).", "VASP, r²SCAN single point with band energies (26 atoms, 60 k-points, bands at 67 k-points, spin-polarised): 42 min on 16 vCPUs (AMD EPYC).", "Together these used 682 vCPU-hours."]}}